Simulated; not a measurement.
{"formula": "PdIn6Ga2O8", "space_group": "Fm-3m", "property": "large polarons", "method": {"name": "r²SCAN, by Fröhlich's model and Feynman's solution of it, from the band masses, the Born charges and the vibrations at Γ", "program": "dft", "known_error": "In our tests on six simple semiconductors and halides, the electrons' coupling lay within 20% of the value that follows from measurements in five (listed by Devreese, arXiv:cond-mat/0004497) and was half of it in CuCl (whose measured phonon we took from memory), and holes, edges of d or f bands and compounds of Pb, Bi or Po weren't tested."}, "notes": ["Spin–orbit coupling is left out. Where an edge is made of the levels of In, other than s levels, it can change that carrier's mass severalfold, and the other values change with the mass.", "Masses are in electron masses, at the polar phonons' energy from each band edge, and α is the Fröhlich coupling. The model leaves out short-range forces, which can trap a carrier whatever its α.", "The remaining notes are on the crystal's structure and ground state.", "The gap of an oxide of Zn, Cd, In or tetravalent Sn in r²SCAN is often half the real one."], "caution": "Some of these results are doubtful; see the notes after them.", "values": {"electron_frohlich_coupling": 0.55, "electron_polaron_binding_meV": 32, "electron_polaron_mass_m_e": 0.21, "hole_frohlich_coupling": 3.39, "hole_polaron_binding_meV": 208, "hole_polaron_mass_m_e": null, "mean_longitudinal_polar_phonon_meV": 58}, "structure": {"cell": {"a": 10.011}, "sites": [["Pd", "4a", 0, 0, 0], ["In", "24e", 0.2525, 0, 0], ["Ga", "8c", 0.25, 0.25, 0.25], ["O", "32f", 0.3587, 0.3587, 0.3587]], "relaxed_in": "r²SCAN", "starting_structure": "a guess, made by putting other elements into another crystal's structure, and relaxing or resizing it with learned potentials"}, "ground_state": {"method": "r²SCAN", "program": "dft", "energy_above_hull_meV_per_atom": 0, "magnetic_order": "none"}, "notes_on_the_results": {"notes": ["ε∞ is 6.62 and ε₀ is 14.9, and 1/ε∞ − 1/ε₀, as a mean over directions, is 0.0839. The longitudinal polar modes that screen most lie between 60 and 71 meV.", "Electrons, at Γ: the conductivity mass is 0.19, and α uses ⟨√m⟩² = 0.18. Summed over the polar modes, α is 0.55, and with a mean phonon of 58 meV the length √(ħ/2mω) is 18.9 Å. The polaron is bound by 32.3 meV, and its mass is 0.21.", "Holes, at L: the conductivity mass is 5.9, and α uses ⟨√m⟩² = 6.9, over 2 bands. Summed over the polar modes, α is 3.39, and with a mean phonon of 58 meV the length √(ħ/2mω) is 3.1 Å. The polaron is bound by 208 meV, and its mass is 16. With the band's anisotropy, the coupling adds to the polaron's mass, to first order, as α = 4.24 would in a round band. The bands' mixing, which is left out, would make the polaron heavier. By direction and band, the masses run from about 0.71 to 43 or more, so one mass stands for them only roughly. So heavy a carrier, with so short a length, may really be a small polaron, which this model doesn't describe. The conductivity mass and the polaron's mass are unsure, since they depend on how the band is interpolated and averaged between the calculated directions. The band is no ellipsoid, and by a rough estimate its warping could change the polaron's mass by over a fifth. So the polaron's mass counts as no value. At Γ the valence bands are within 0.03 eV of this edge, which a parabola with that conductivity mass wouldn't be, so the holes' values are rough.", "Each band within 0.12 eV of an edge is calculated out to 0.4 Å⁻¹ from it, and interpolated smoothly between the calculated directions. The conductivity mass is from the carriers' mean squared speed in those bands, by Boltzmann's weights. Their kT is set to two fifths of the phonons' energy, so that a parabolic band's current would be carried at that energy.", "For the coupling and the range of masses, a band is taken as a parabola in each direction, which understates α and the polaron's mass where it flattens further out. Where it doesn't reach the phonons' energy, the parabola is fitted where it comes nearest to that, and is rough. In the coupling, a split-off band counts by its Boltzmann factor at 300 K, or is left out if it's over 0.04 eV away and flat in some direction. A polaron's mass is the conductivity mass times the factor that Feynman's whole solution gives for the ellipsoid that best fits its band.", "With so narrow a calculated gap, ε∞ and a light band's mass can be far off, and the polarons' values with them."]}, "run_times": {"this_property": ["r²SCAN DFPT Γ-point phonons, permittivity and Born charges with their ground state (17 atoms, 5×5×5 k-mesh, further k-points of its own for the field's response): 91 s on 16 vCPUs (AMD EPYC).", "r²SCAN single point with band energies, 2 runs (17 atoms, 4×4×4 k-mesh): 17 s (bands at 35 k-points) and 20 s (bands at 49 k-points) on 4 vCPUs (AMD EPYC).", "r²SCAN single point with band energies (17 atoms, 4×4×4 k-mesh, bands at 169 k-points): 34 s on 4 vCPUs (Intel Xeon).", "Together these used 29 vCPU-minutes."]}}